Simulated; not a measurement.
{"formula": "Mg2MoB6", "space_group": "P6/mmm", "property": "surface energy and work function", "of": {"face": "(0 0 0 1)", "terminations": ["Mg2Mo, with 6 B at 1.67 Å beneath it as cut", "6 B, with Mg2Mo at 1.67 Å beneath it as cut"]}, "method": {"name": "r²SCAN on a slab", "program": "dft", "known_error": "In our r²SCAN tests on four faces of Fe and Ni, work functions were 0.25 to 1.0 eV too low, and Fe's mean surface energy matched measurement; other magnets' are untested."}, "notes": ["The slab was started in the crystal's magnetic order, and no other was tried at the face.", "The surface stress is rough: in our test on one face of a metal, it went from 0.8 to 1.9 N/m with the mesh and the thickness.", "The moments are sizes, for each element's outermost atoms, however deep those lie. Each is within a sphere whose radius is about 0.4 of its atom's shortest bond, so a change in that bond at the face changes the value by that alone.", "The slab's two sides differ, so its energy and stress are their means, and any pair of numbers is in the order of the terminations.", "The slab is bare and stoichiometric. A learned potential (PET-OMat) chose its cut and starting positions, from which r²SCAN relaxed it, with its middle held. A reconstruction may have been missed, and no other thickness was tried."], "caution": "The crystal's structure or ground state is in some doubt; see the notes after the results.", "structure": {"cell": {"a": 5.295, "c": 3.342}, "sites": [["Mg", "2c", "1/3", "2/3", 0], ["Mo", "1a", 0, 0, 0], ["B", "6k", 0.3295, 0, 0.5]], "relaxed_in": "r²SCAN", "starting_structure": "a calculated one from the Alexandria database", "slab": {"atoms": 144, "thickness_A": 13.4, "surface_cell": {"a": 5.3, "b": 18.34, "gamma": 90.0}}}, "values": {"mean_surface_energy_J_per_m2": 2.76, "work_function_eV": [4.41, 6.54], "mean_tensile_surface_stress_averaged_over_directions_N_per_m": 2.3, "outer_atoms_move_out_from_slab_middle_A": [{"Mg": 0.19, "Mo": -0.33}, {"B": 0.06}], "moment_within_spheres_of_topmost_atoms_μB": [{"Mo": 0.55}, {"Mo": 0.0}], "their_moment_within_spheres_in_the_crystal_μB": [{"Mo": 0.47}, {"Mo": 0.47}]}, "ground_state": {"method": "r²SCAN", "program": "dft", "energy_above_hull_meV_per_atom": 0, "magnetic_order": "antiferromagnetic"}, "notes_on_the_results": {"notes": ["The cut breaks 49.4 Mg–B (2.44 Å) and 24.7 Mo–B (2.41 to 2.42 Å) bonds per nm², for the two new faces together.", "The remaining notes are on the crystal's structure and ground state.", "Only some starts reach its moments, and DFT often gives such a metal moments that the real one lacks, so this one's may not be real."]}, "run_times": {"this_property": ["The learned potential PET-OMat, first guess at the structure, which DFT may not use (36 atoms): 12 s on 4 vCPUs (AMD EPYC).", "The learned potential PET-OMat, screening and relaxations of candidate slabs, 5 runs: from 8 s (at most 96 atoms) to 2.7 min (at most 200 atoms, 6 faces) on 16 vCPUs, summing to 7.1 min.", "r²SCAN relaxation in a fixed cell, 3 runs (spin-polarised, cell with vacuum): from 55 s (72 atoms, 42 k-points, 5 steps) to 7.8 min (180 atoms, 10 k-points, 9 steps) on 16 vCPUs, summing to 14 min.", "r²SCAN single point, 6 runs (spin-polarised): from 66 s (36 atoms, 792 k-points) to 7.3 min (144 atoms, 33 k-points, cell with vacuum) on 16 vCPUs, summing to 22 min.", "Together these used 11 vCPU-hours.", "These runs were for 3 cuts of its faces together."]}}